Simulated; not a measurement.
{"formula": "KTl2In3Br6", "space_group": "C2/m", "property": "electric field gradients and quadrupole couplings", "method": {"name": "r²SCAN+rVV10", "program": "dft", "known_error": "In our tests on 74 crystals, 83 quadrupole couplings of various elements lay typically 10% from the measured ones, and within 25% four times in five, though small ones can be far off."}, "notes": ["The gradients are for atoms at rest. Vzz is the tensor's principal value of largest size. A coupling is the size of eQVzz/h, for the isotope's tabulated quadrupole moment Q (Stone, IAEA, INDC(NDS)-0833, 2021). A site's number counts its element's sites in the structure's order.", "Spin–orbit coupling is left out, which can move the gradients at and beside Tl and In. In our tests it moved some heavy elements' by next to nothing, and Bi's in Bi₂Se₃ by over half.", "We haven't compared a gradient at Tl with measurement, so the known error doesn't cover it.", "The remaining notes are on the crystal's structure and ground state.", "Without spin–orbit coupling, the gap in r²SCAN+rVV10 of a halide of Tl or Pb is typically about 10% too narrow.", "With spin–orbit coupling a gap in r²SCAN+rVV10 is usually too narrow, so it needn't be nearer the real one than the gap without."], "caution": "Some of these results are doubtful; see the notes after them.", "values": {"sites": {"K": {"Vzz_1e21_V_per_m2": 1.07, "asymmetry": 0.96, "isotope": "39K", "quadrupole_coupling_size_MHz": 1.57, "highest_NQR_line_MHz": 0.894}, "Tl": {"Vzz_1e21_V_per_m2": 7.17, "asymmetry": 0.32}, "In1": {"Vzz_1e21_V_per_m2": -3.75, "asymmetry": 0.33, "isotope": "115In", "quadrupole_coupling_size_MHz": 69.9, "highest_NQR_line_MHz": 11.6}, "In2": {"Vzz_1e21_V_per_m2": 1.28, "asymmetry": 0.4, "isotope": "115In", "quadrupole_coupling_size_MHz": 23.9, "highest_NQR_line_MHz": 3.93}, "Br1": {"Vzz_1e21_V_per_m2": -7.98, "asymmetry": 0.23, "Vzz_axis": "along a (towards a neighbouring K)", "isotope": "79Br", "quadrupole_coupling_size_MHz": 59.6, "highest_NQR_line_MHz": 30.1}, "Br2": {"Vzz_1e21_V_per_m2": -3.0, "asymmetry": 0.08, "Vzz_axis": "along a (towards a neighbouring In)", "isotope": "79Br", "quadrupole_coupling_size_MHz": 22.4, "highest_NQR_line_MHz": 11.2}, "Br3": {"Vzz_1e21_V_per_m2": 7.66, "asymmetry": 0.33, "Vzz_axis": "along a (towards a neighbouring In)", "isotope": "79Br", "quadrupole_coupling_size_MHz": 57.1, "highest_NQR_line_MHz": 29.1}}}, "structure": {"cell": {"a": 18.843, "b": 4.879, "c": 8.779, "beta": 91.96}, "sites": [["K", "2a", 0, 0, 0], ["Tl", "4i", 0.3175, 0, 0.7456], ["In", "2c", 0, 0, 0.5], ["In", "4i", 0.3314, 0, 0.2445], ["Br", "4i", 0.1661, 0, -0.007], ["Br", "4i", 0.1675, 0, 0.5012], ["Br", "4i", 0.4962, 0, 0.2451]], "relaxed_in": "r²SCAN+rVV10", "starting_structure": "a calculated one from the Alexandria database"}, "ground_state": {"method": "r²SCAN+rVV10", "program": "dft", "energy_above_hull_meV_per_atom": 44, "magnetic_order": "none"}, "notes_on_the_results": {"notes": ["By Löwdin's projections, Br1's p orbital along the axis of Vzz holds 1.88 electrons, and the two across it 1.77 each on average; Br2's p orbital along the axis of Vzz holds 1.80 electrons, and the two across it 1.77 each on average; Br3's p orbital along the axis of Vzz holds 1.76 electrons, and the two across it 1.85 each on average. These counts move charge from anions to cations, so they compare only between sites with like neighbours, and to about 0.03 electron. In our tests an imbalance of under 0.2 electron followed the gradient poorly.", "Where the asymmetry is near 1, Vzz's sign and axis say little.", "The remaining notes are on the crystal's structure and ground state.", "The crystal's relaxation moved far from the starting structure."]}, "run_times": {"this_property": ["r²SCAN+rVV10 single point with electric field gradients (12 atoms, 120 k-points): 10 s on 16 vCPUs (Intel Xeon).", "r²SCAN+rVV10 single point (12 atoms, 120 k-points): 7 s on 16 vCPUs (AMD EPYC).", "Together these used 4.5 vCPU-minutes."]}}